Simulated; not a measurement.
{"formula": "Ba2Pd2Au15", "space_group": "R-3m", "property": "Mössbauer parameters", "of": {"nucleus": "197Au"}, "method": {"name": "r²SCAN", "program": "dft", "known_error": "Those of linear gold(I) were 11 to 38% too small, and those of square-planar gold(III) up to 1.9 mm/s off, most of all where the measured one is near zero."}, "notes": ["Spin–orbit coupling is left out, which can move the gradients at and beside Au. In our tests it moved some heavy elements' by next to nothing, and Bi's in Bi₂Se₃ by over half."], "values": {"sites": {"Au1": {"isomer_shift_mm_per_s": null, "quadrupole_splitting_mm_per_s": 2.0, "Vzz_1e21_V_per_m2": 18.7, "asymmetry": 0.23, "Vzz_axis": "at 71° to its shortest bond (to Au)"}, "Au2": {"isomer_shift_mm_per_s": null, "quadrupole_splitting_mm_per_s": -1.77, "Vzz_1e21_V_per_m2": -16.5, "asymmetry": 0.26, "Vzz_axis": "at 21° to its shortest bond (to Au)"}, "Au3": {"isomer_shift_mm_per_s": null, "quadrupole_splitting_mm_per_s": -2.27, "Vzz_1e21_V_per_m2": -19.6, "asymmetry": 0.76, "Vzz_axis": "at right angles to c"}}}, "structure": {"cell": {"a": 9.706, "c": 14.032}, "sites": [["Ba", "6c", 0, 0, 0.3348], ["Pd", "6c", 0, 0, 0.0971], ["Au", "9d", 0.5, 0, 0.5], ["Au", "18f", 0.2955, 0, 0], ["Au", "18h", 0.1662, 0.8338, 0.486]], "relaxed_in": "r²SCAN", "starting_structure": "a calculated one from the Alexandria database"}, "ground_state": {"method": "r²SCAN", "program": "dft", "energy_above_hull_meV_per_atom": 19, "magnetic_order": "none"}, "notes_on_the_results": {"notes": ["The parameters are for atoms at rest. Velocities are for the γ ray of 77.3 keV. The splitting has the sign of eQVzz, for the ground level's tabulated quadrupole moment Q of +547 mb (Stone, IAEA, INDC(NDS)-0833, 2021). A site's number counts its element's sites in the structure's order.", "At Au1 the isomer shift comes out as +0.78 mm/s.", "At Au2 the isomer shift comes out as +1.00 mm/s.", "At Au3 the isomer shift comes out as +0.99 mm/s.", "By Löwdin's projections in the DFT code, Au1's d orbitals hold 9.72 electrons, and dxy + dx²−y² − (dxz + dyz)/2 − dz² is −0.02, with z along the axis of Vzz; Au2's d orbitals hold 9.75 electrons, and dxy + dx²−y² − (dxz + dyz)/2 − dz² is +0.03, with z along the axis of Vzz; Au3's d orbitals hold 9.74 electrons, and dxy + dx²−y² − (dxz + dyz)/2 − dz² is +0.03, with z along the axis of Vzz. These counts move charge from anions to cations, so they compare only between sites with like neighbours, and to about 0.03 electron. A positive imbalance makes Vzz more positive, but uneven p orbitals, which aren't counted, often outweigh it.", "The isomer shift is against a source in Pt, from the density at the nucleus by a straight line that is fitted to the measured shifts of 12 sites. It misses those by nearly a fifth of their range, so the shift isn't given as a value."]}, "run_times": {"this_property": ["r²SCAN single point with electric field gradients (19 atoms, 9×9×9 k-mesh): 37 s on 16 vCPUs (Intel Xeon).", "r²SCAN single point with electric field gradients on a coarser k-mesh as a check (19 atoms, 256 k-points): 2.0 min on 4 vCPUs (Intel Xeon).", "r²SCAN single point (19 atoms, 256 k-points): 41 s on 16 vCPUs (Intel Xeon).", "Together these used 29 vCPU-minutes."]}}